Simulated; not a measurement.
{"formula": "LaFe4Si4", "space_group": "I4/m", "property": "magnetocrystalline anisotropy and orbital moments", "method": {"name": "r²SCAN with spin–orbit coupling, in the projected form, by second variation, summed by tetrahedra, without the spins' canting", "program": "dft", "known_error": "On 20 ferromagnetic metals in our tests, given their measured structures and orders, it had the measured easy direction for 16 and the anisotropy constant within a factor of two for 10, but another order can reverse its sign. r²SCAN has no unique form for spins that can tilt. On 60 random magnets with small cells, in the DFT code but with smearing, older PAW data and coarser k-meshes, the spin–orbit part in its multicollinear form, which we trust less, differed from the projected form's by a median of 21%, and had the other sign for 6."}, "notes": ["The anisotropy is for 0 K, and includes the dipolar energy. We haven't tested the orbital moments against measurements.", "The remaining notes are on the crystal's structure and ground state.", "r²SCAN puts the magnetic metals Cr, Fe and Co too low in energy beside many of their compounds, so one that has been made can seem unstable, most of all where that element is among its competing phases.", "r²SCAN can give a metal moments that are too large, or that the real one lacks, and can choose the wrong order."], "values": {"anisotropy_constant_MJ_per_m3": -0.22, "anisotropy_energy_meV_per_magnetic_atom": -0.046, "easy_plane_at_right_angles_to": "c", "direction_is_clear_of_the_k_point_error": true, "orbital_moments_μB": {"spins along c": {"Fe": 0.058}, "spins along a": {"Fe": 0.055}}}, "structure": {"cell": {"a": 7.967, "c": 4.252}, "sites": [["La", "2a", 0, 0, 0], ["Fe", "8h", 0.1098, 0.3972, 0], ["Si", "8h", 0.2131, 0.6662, 0]], "relaxed_in": "r²SCAN", "starting_structure": "a calculated one from the Alexandria database"}, "ground_state": {"method": "r²SCAN", "program": "dft", "energy_above_hull_meV_per_atom": 63, "magnetic_order": "antiferromagnetic"}, "notes_on_the_results": {"notes": ["In the calculated order, spins are parallel out to 2.72 Å, and opposed in all of the Fe–Fe pairs at 3.87 Å and in none at 4.25 Å. The real crystal's pattern can be another.", "Spin–orbit coupling is added to the collinear state by second variation. In r²SCAN the spin moments within atomic spheres are Fe ±2.13 μB.", "The spins lie in the plane at right angles to c. Along c they cost 0.046 meV per magnetic atom more, so K = −0.218 MJ/m³, to within about 0.052 from the k-points and how they are summed.", "In meV per magnetic atom, the energy along a less that along c is made of −0.104 from spin–orbit coupling in second variation with smearing, +0.022 from removing the smearing and +0.036 from the dipolar fields between the atoms (without a sample's shape). Half the change in each element's spin–orbit energy is La −0.013, Fe −0.089, Si +0.000. That splits what two elements cause together equally between them, and would add up to the first part if second order were exact.", "Orbital moments are means over a site's atoms, projected on orthogonalised (Löwdin) atomic orbitals, in second variation, and positive where parallel to the atom's spin.", "The dipolar part is summed over the spin density of the run without spin–orbit coupling. It leaves out each atom's field on itself, taking an atom to be all the points that lie nearest to it. With touching spheres as the atoms, it would be +0.035 meV per magnetic atom, in place of +0.036.", "In its projected form, r²SCAN sees the spin density only along the direction that is being tested, so a tilt of the spins away from that direction has no exchange field. Symmetry lets the spins cant when they lie along some of these directions. The projected form leaves out the energy of that canting, which can exceed the whole anisotropy, and reverse its sign.", "The finest k-mesh has 1,800 points. The directions' energies are summed on it by tetrahedra, which have no smearing but converge more slowly with the k-mesh. The density, the spin and orbital moments and the elements' shares have a Gaussian smearing of 0.1 eV. The PAW data and the cutoff, of 561 eV, are the defaults of the DFT code."]}, "run_times": {"this_property": ["r²SCAN single point (18 atoms, 225 k-points, spin-polarised): 17 s on 8 vCPUs (Intel Xeon).", "NumPy and SciPy, dipolar sum over the spin density: 6 s on 8 vCPUs (Intel Xeon).", "r²SCAN single point with force-theorem magnetic anisotropy, continued from the converged state (18 atoms, 225 k-points, 1,800-point k-mesh for the non-self-consistent bands, spin-polarised): 5.5 min on 8 vCPUs (Intel Xeon).", "Together these used 47 vCPU-minutes."]}}